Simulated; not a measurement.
{"material": "amorphous In₅₆Sn₂₆Si₁₈ oxide", "nominal_atomic_percent": {"In": 20.59, "O": 63.24, "Si": 6.62, "Sn": 9.56}, "how_its_cells_were_made": "The learned potential PET-MAD-S 1.6 cooled 6 melts of about 99 atoms (starting temperature 3200 to 4000 K) at 70 to 89 K/ps, with its pressure corrected to DFT's, to 45% of their starting temperature, and then to 300 K in a few ps. VASP, in r²SCAN+rVV10 without spin, then relaxed each glass's atoms and volume at 0 K. Springs kept the hot anions from pairing. So fast a quench leaves more disorder than a real glass has, and the composition may really crystallise or unmix.", "cell": "Number 6 of 6. One cell's values scatter about the glass's.", "atoms_in_the_cell": {"In": 20, "O": 62, "Si": 6, "Sn": 10}, "structure": {"method": "A learned potential's quench, last relaxed in r²SCAN+rVV10 by our DFT code.", "cubic_cell_side_angstrom": 10.958, "positions_angstrom": {"In": [[5.35, 10.16, 10.4], [2.66, 3.83, 3.59], [2.55, 6.13, 5.85], [2.51, 2.7, 0.72], [8.15, 2.88, 2.89], [10.07, 7.54, 6.86], [7.37, 1.73, 10.02], [5.94, 6.99, 7.56], [3.67, 7.4, 9.37], [10.12, 7.15, 10.09], [6.31, 10.58, 2.49], [5.43, 2.62, 1.62], [1.4, 8.42, 4.1], [1.09, 4.82, 8.98], [1.45, 0.52, 4.47], [9.82, 8.5, 2.12], [9.39, 10.18, 9.94], [9.13, 10.53, 4.6], [2.31, 2.87, 6.74], [1.72, 9.82, 0.41]], "O": [[5.96, 5.63, 0.39], [3.61, 2.45, 2.44], [0.03, 5.14, 0.05], [1.95, 6.43, 9.95], [9.25, 3.42, 10.26], [3.19, 1.28, 7.85], [6.61, 1.39, 3.81], [4.48, 3.53, 10.85], [2.45, 9.13, 2.28], [4.21, 5.0, 4.48], [10.77, 9.63, 3.59], [8.97, 3.45, 7.38], [3.45, 9.22, 10.24], [4.48, 9.94, 7.41], [6.8, 5.77, 4.97], [3.49, 6.7, 1.3], [10.47, 10.6, 0.95], [1.79, 4.4, 1.76], [6.27, 4.13, 2.96], [6.63, 3.23, 5.77], [6.09, 8.19, 5.84], [2.43, 9.93, 5.31], [8.01, 0.94, 5.93], [7.86, 9.45, 3.24], [8.3, 6.14, 10.28], [4.83, 5.6, 8.98], [3.34, 7.54, 4.4], [0.44, 7.99, 0.56], [0.56, 2.12, 7.68], [5.95, 8.09, 9.42], [9.53, 5.96, 5.6], [7.57, 5.75, 7.5], [10.63, 0.58, 5.67], [1.13, 1.07, 2.56], [2.4, 4.75, 7.38], [8.85, 6.87, 3.15], [7.47, 10.69, 10.64], [5.78, 6.86, 3.13], [9.62, 8.52, 8.63], [7.38, 2.4, 1.05], [10.79, 2.34, 0.88], [9.39, 1.12, 2.9], [1.73, 3.05, 9.78], [0.58, 10.41, 9.44], [4.95, 9.56, 3.77], [1.16, 4.8, 4.68], [8.66, 8.38, 0.41], [5.3, 1.1, 6.21], [0.96, 7.5, 5.96], [9.57, 4.34, 2.02], [3.85, 7.38, 7.13], [8.96, 0.95, 8.77], [5.75, 8.71, 1.17], [5.2, 0.54, 1.09], [6.69, 3.74, 9.44], [10.28, 5.76, 8.42], [5.57, 0.83, 8.94], [2.53, 2.2, 4.92], [2.49, 0.78, 10.89], [8.79, 8.68, 5.63], [0.54, 6.78, 2.84], [9.23, 3.7, 4.47]], "Si": [[5.45, 4.64, 10.16], [4.68, 0.56, 7.62], [10.15, 3.83, 0.6], [10.64, 1.0, 1.86], [6.6, 1.67, 5.43], [5.67, 5.35, 3.83]], "Sn": [[4.21, 9.01, 5.65], [1.58, 6.28, 1.07], [6.9, 7.36, 0.13], [7.47, 7.73, 4.39], [8.11, 4.55, 5.91], [10.32, 5.4, 3.8], [9.66, 1.6, 7.07], [8.48, 4.7, 8.96], [1.56, 1.12, 9.17], [4.21, 8.1, 2.49]]}}, "density": {"method": "The volume that VASP's r²SCAN+rVV10 gave after the learned potential's quench.", "known_error": "It was 4% from the measured density (root mean square) in 45 oxide glasses and dense films.", "g_per_cm3": 5.86}, "thermal_conductivity": {"method": "Calculated by the harmonic theory of Allen and Feldman, in r²SCAN+rVV10 without spin, by our plane-wave PAW DFT code. That relaxed the cell's atoms again at its volume, to 0.003 eV/Å, and found its force constants by perturbation theory, at 500 eV and Γ. They were interpolated to 4×4×4 wavevectors, with the long-ranged forces of the Born charges. A mode's diffusivity sums its couplings to the others by the heat flux, and we gave that sum's delta function a Gaussian's standard deviation of 1.1 meV, which is four spacings of the lower half of the modes. The modes have Bose–Einstein statistics, and the structure is frozen at every temperature. Anharmonicity, the long free paths of sound waves, any electrons' heat and a film's interfaces are left out.", "known_error": "It usually reads low, and it failed its check on films. For about 55 bulk oxide glasses at room temperature, it gave a median 0.8 of the measured value, and 0.65 to 1.1 for eight in ten. About a quarter of those were measured as diffusivities, which we multiplied by our own heat capacities. For 19 oxide and nitride films the median was 0.8 too, but that range was 0.5 to 1.6, and it predicted the changes between one laboratory's films no better than assuming none. In–Zn and In–Ga–Zn oxides read 0.45 to 0.75, and no oxide of Hf or Zr could be checked. Other temperatures are nearly unchecked, and the cold values can be much lower still, as Si₃N₄'s was at 100 K.", "at_300_k_w_per_m_k": 0.662, "along_x_y_and_z_at_300_k_w_per_m_k": [0.643, 0.651, 0.693], "by_temperature_w_per_m_k": {"100 K": 0.385, "150 K": 0.497, "200 K": 0.573, "250 K": 0.625, "300 K": 0.662, "400 K": 0.707, "500 K": 0.733, "600 K": 0.748}}, "dielectric_response": {"method": "Perturbation theory in r²SCAN+rVV10 by our DFT code, on a shifted 2×2×2 mesh, with the ions' part from the harmonic modes at Γ. One soft mode can dominate that part in a cell.", "known_error": "These weren't themselves checked against measurements. In 356 oxide cells both constants were a median 2% above those of a method in VASP, whose static constant erred by about 25% against measured oxides. That one was 1.6 to 1.8 times too high for five of nine films with much La or Zr, and only 0.4 to 0.6 of the four highest measured constants, those of Nb₂O₅, SrTa₂O₆, LaLuO₃ and a bismuth borate.", "electronic_dielectric_constant": 3.81, "static_dielectric_constant": 14.5, "mean_born_charges_e": {"In": 3.23, "O": -2.01, "Si": 3.4, "Sn": 3.96}}, "run_times": ["r²SCAN+rVV10 relaxation, perturbation theory with a field and Allen–Feldman sums in our DFT code (98 atoms): 694 s on 16 vCPUs (AMD EPYC)."]}